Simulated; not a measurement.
{"formula": "AgCNH2S2", "space_group": "I-42d", "property": "elastic stiffness", "method": {"name": "r²SCAN, from the stresses under strains of about 1% with the atoms relaxed, at 0 K", "program": "dft", "known_error": "In our tests of r²SCAN on semiconductors and insulators without moments, the bulk modulus was typically 6% from the measured one (167 crystals), and the shear modulus 4%, mostly too high (57)."}, "notes": ["The constants are the independent ones, in Voigt's notation, with x along a and y in the plane of a and b.", "The first three moduli are a polycrystal's, as Hill's means of Reuss's and Voigt's bounds, and they give the sound speeds and the Debye temperature. The hydrostatic bulk modulus is a single crystal's, in the limit of zero pressure. The minimum conductivity is Cahill's estimate of what vibrations alone would carry in the same solid fully disordered, at high temperature, and isn't the crystal's.", "An elastically stable crystal can still have unstable vibrations.", "The remaining notes are on the crystal's structure and ground state.", "r²SCAN puts Cu's and Ag's filled d levels too high, so such a compound's gap is typically 0.6 to 1.1 eV too narrow, and can close."], "values": {"bulk_modulus_GPa": 34.3, "shear_modulus_GPa": 15.3, "young_modulus_GPa": 40.0, "poisson_ratio": 0.31, "elastically_stable": true, "elastic_constants_GPa": {"C11": 59.4, "C12": 27.0, "C13": 27.9, "C33": 35.6, "C44": 17.9, "C66": 23.5}, "density_g_per_cm3": 3.4, "hydrostatic_bulk_modulus_GPa": 33.0, "bulk_modulus_bounds_GPa": [33.0, 35.6], "shear_modulus_bounds_GPa": [14.0, 16.6], "universal_anisotropy_index": 1.0, "bulk_over_shear_modulus": 2.24, "young_moduli_along_x_y_z_GPa": [36.8, 36.8, 17.6], "linear_compressibilities_along_x_y_z_per_TPa": [5.07, 5.07, 20.1], "longitudinal_sound_speed_km_per_s": 4.01, "transverse_sound_speed_km_per_s": 2.12, "mean_sound_speed_km_per_s": 2.37, "debye_temperature_K": 294, "minimum_lattice_thermal_conductivity_W_per_m_K": 0.79}, "structure": {"cell": {"a": 8.057, "c": 12.046}, "sites": [["Ag", "8c", 0, 0, 0.151], ["C", "8d", 0.369, 0.25, 0.125], ["N", "8d", 0.5327, 0.25, 0.125], ["H", "16e", 0.0975, 0.6558, 0.589], ["S", "16e", 0.1006, 0.734, 0.9509]], "relaxed_in": "r²SCAN", "starting_structure": "a calculated one from the Materials Project"}, "ground_state": {"method": "r²SCAN", "program": "dft", "energy_above_hull_meV_per_atom": 76, "magnetic_order": "none"}, "run_times": {"this_property": ["r²SCAN relaxation in a fixed cell for the elastic constants, 5 runs (28 atoms, 75 k-points): from 15 s (3 steps) to 44 s (7 steps) on 16 vCPUs (AMD EPYC), summing to 2.6 min."]}}